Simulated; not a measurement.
{"material": "amorphous Al₀.₉Mg₀.₁O₁.₄₅ on SiGe", "family": "amorphous insulators on silicon, germanium and other cubic channels", "design": {"channel": "SiGe", "host": "Al", "guest": "Mg", "share": 0.1, "nitrogen": 0}, "what": "one periodic stack of amorphous Al₀.₉Mg₀.₁O₁.₄₅ and SiGe(001), with two interfaces", "formula": "Al54Mg6Ge44O103Si44", "method": "A stack is periodic, with two abrupt interfaces on SiGe(001), and has no native oxide, interlayer, hydrogen or fixed charge. The insulator has just enough extra anions to take the electrons of the faces' cut bonds. The channel is an unstrained, ordered cell of eight atoms, and not a random alloy. The insulator was melted and quenched between the faces by the learned potential PET-MAD, with every mass set to 25 u, under restraints that keep the channel whole, its back bonds free of anions, the anions apart and the film unpolarised. Then r²SCAN relaxed it for up to about eight steps at one k-point, with the channel's inner planes held, and lined up the two sides by the potentials at their atoms. The insulator's edges are medians over 6 cells of the glass alone, which PET-MAD quenched and r²SCAN relaxed. They are from PBE0 with 1/ε∞ of exact exchange, in one snapshot of PET-MAD's zero-point and 300 K vibrations. The channel's edges are HSE06's at r²SCAN's lattice, with the valence edge raised as spin–orbit coupling raises r²SCAN's. The code is our DFT code, but for the channel's lattice and spin–orbit shift and the glass's ε∞, which are VASP's.", "check_against_measurements": {"summary": "This method failed its check, against internal photoemission from one group on 12 channels and photoemission from seven groups on silicon. Between channels, a change in the insulator's conduction edge over the channel's valence edge was 0.68 eV off (root mean square), where 0.5 was allowed and predicting no change gives 0.70. A change of insulator was 0.69 eV off for electrons, against 0.64, and 0.87 for holes, against 0.92. Without silica, both were about twice as far off as predicting no change. Against internal photoemission, the conduction edges of insulators other than silica lay 0.5 eV too low on silicon, on average, and 0.5 eV too high on germanium. Barriers for holes were 0.7 eV too high on average, and Al₂O₃'s and HfO₂'s on silicon 0.9 to 2.3 eV too high. Nine of the alloy channels weren't compared, SiGe among them. The channel's gap, which the barrier for electrons subtracts, is unchecked, as are the density, the permittivity and the bonds.", "properties": {}}, "caveats": ["The potential feels no long-range field, and it sets where the ions near the interface end up, and so the interface's dipole. Melting eight pairs again in r²SCAN moved their mean barriers by up to 0.7 eV, and the standard errors leave that out.", "A stack has a gap if r²SCAN gives it over 0.3 eV at its one k-point. The others are averaged in, and the mean is unsound if they are the majority.", "By our own rule, a cell is partly crystallised if its cations' strongest Bragg peak is over half a perfect crystal's. Glassy ones have 0.15 to 0.4 of it, and some lie between.", "The hybrid's gaps of these glasses can miss those of real films by about 2 eV either way. Silica's is 9.9 eV against a measured 8.9 (Afanas'ev and Stesmans, 2000)."], "this_stack": {"electron_barrier_ev": 1.043, "hole_barrier_ev": 5.16, "r2scan_gap_at_one_k_point_ev": 1.17}, "mean_of_all_stacks": {"electron_barrier_ev": 1.833, "hole_barrier_ev": 4.37, "percent_with_a_gap": 100.0}, "partly_crystallised": false, "strongest_bragg_peak_of_the_cations": 0.19, "mean_atom_of_the_channel_faces": {"bonds_to_insulator_anions": 2.062, "bonds_to_insulator_cations": 0.062, "bonds_along_the_face": 0.0, "share_with_under_four_bonds": 0.062}, "largest_force_left_ev_angstrom": 0.086, "quench_ps": 13.8, "structure_from_learned_potential": {"lattice_angstrom": [[11.106, 0.0, 0.0], [0.0, 11.106, 0.0], [0.0, 0.0, 32.143]], "sites_fractional": [["Si", 0.025, 0.0165, 0.4369], ["Ge", 0.3107, 0.3207, 0.4227], ["Si", 0.0405, 0.5103, 0.4367], ["Ge", 0.2322, 0.7393, 0.4333], ["Si", 0.5379, 0.0344, 0.4388], ["Ge", 0.7535, 0.2373, 0.4244], ["Si", 0.5584, 0.4831, 0.4392], ["Ge", 0.728, 0.7268, 0.4377], ["Si", 0.1307, 0.3857, 0.387], ["Ge", 0.3977, 0.1355, 0.392], ["Si", 0.1281, 0.8861, 0.391], ["Ge", 0.3696, 0.6214, 0.3897], ["Si", 0.6397, 0.3766, 0.3844], ["Ge", 0.8943, 0.1143, 0.3883], ["Si", 0.6237, 0.8808, 0.3946], ["Ge", 0.8888, 0.6211, 0.3957], ["Si", 0.007, 0.2516, 0.3463], ["Ge", 0.2564, 0.0089, 0.348], ["Si", 0.0054, 0.754, 0.3488], ["Ge", 0.2474, 0.5045, 0.3423], ["Si", 0.5115, 0.2541, 0.3444], ["Ge", 0.7497, 0.9982, 0.3471], ["Si", 0.5062, 0.7514, 0.349], ["Ge", 0.7598, 0.5095, 0.3455], ["Si", 0.1223, 0.125, 0.3023], ["Ge", 0.3778, 0.375, 0.3023], ["Si", 0.1223, 0.625, 0.3023], ["Ge", 0.3778, 0.875, 0.3023], ["Si", 0.6223, 0.125, 0.3023], ["Ge", 0.8778, 0.375, 0.3023], ["Si", 0.6223, 0.625, 0.3023], ["Ge", 0.8778, 0.875, 0.3023], ["Si", 0.0027, 0.0, 0.2591], ["Ge", 0.2472, 0.25, 0.2591], ["Si", 0.0027, 0.5, 0.2591], ["Ge", 0.2472, 0.75, 0.2591], ["Si", 0.5027, 0.0, 0.2591], ["Ge", 0.7472, 0.25, 0.2591], ["Si", 0.5027, 0.5, 0.2591], ["Ge", 0.7472, 0.75, 0.2591], ["Si", 0.1223, 0.375, 0.2159], ["Ge", 0.3778, 0.125, 0.2159], ["Si", 0.1223, 0.875, 0.2159], ["Ge", 0.3778, 0.625, 0.2159], ["Si", 0.6223, 0.375, 0.2159], ["Ge", 0.8778, 0.125, 0.2159], ["Si", 0.6223, 0.875, 0.2159], ["Ge", 0.8778, 0.625, 0.2159], ["Si", 0.0027, 0.25, 0.1728], ["Ge", 0.2472, 0.0, 0.1728], ["Si", 0.0027, 0.75, 0.1728], ["Ge", 0.2472, 0.5, 0.1728], ["Si", 0.5027, 0.25, 0.1728], ["Ge", 0.7472, 0.0, 0.1728], ["Si", 0.5027, 0.75, 0.1728], ["Ge", 0.7472, 0.5, 0.1728], ["Si", 0.1223, 0.125, 0.1296], ["Ge", 0.3778, 0.375, 0.1296], ["Si", 0.1223, 0.625, 0.1296], ["Ge", 0.3778, 0.875, 0.1296], ["Si", 0.6223, 0.125, 0.1296], ["Ge", 0.8778, 0.375, 0.1296], ["Si", 0.6223, 0.625, 0.1296], ["Ge", 0.8778, 0.875, 0.1296], ["Si", 0.0036, 0.0023, 0.0842], ["Ge", 0.2436, 0.2504, 0.0864], ["Si", 0.9977, 0.5103, 0.0896], ["Ge", 0.2462, 0.7469, 0.0854], ["Si", 0.501, 0.004, 0.0832], ["Ge", 0.7484, 0.243, 0.0843], ["Si", 0.5001, 0.5038, 0.0867], ["Ge", 0.7371, 0.7553, 0.0833], ["Si", 0.1225, 0.3947, 0.049], ["Ge", 0.3722, 0.1293, 0.0408], ["Si", 0.1173, 0.8697, 0.0412], ["Ge", 0.4015, 0.651, 0.0427], ["Si", 0.6099, 0.3676, 0.0446], ["Ge", 0.8932, 0.1341, 0.0374], ["Si", 0.614, 0.883, 0.0343], ["Ge", 0.882, 0.6342, 0.0449], ["Si", 0.9992, 0.2996, 0.0011], ["Ge", 0.2574, 0.983, 0.9985], ["Si", 0.9731, 0.7716, 0.9962], ["Ge", 0.2681, 0.5061, 0.0074], ["Si", 0.4575, 0.2832, 0.9975], ["Ge", 0.7719, 0.9927, 0.9945], ["Si", 0.4936, 0.8173, 0.9741], ["Ge", 0.7734, 0.4727, 0.0116], ["O", 0.3808, 0.5191, 0.7378], ["O", 0.0557, 0.4393, 0.8236], ["O", 0.992, 0.563, 0.6243], ["O", 0.5274, 0.599, 0.6058], ["O", 0.6396, 0.1404, 0.4526], ["O", 0.0516, 0.4521, 0.9058], ["Al", 0.2629, 0.1937, 0.7325], ["O", 0.5761, 0.0747, 0.5699], ["O", 0.5002, 0.6922, 0.7815], ["O", 0.4901, 0.4155, 0.6667], ["O", 0.1583, 0.4892, 0.5485], ["Al", 0.9561, 0.3996, 0.8653], ["Al", 0.5379, 0.8647, 0.7772], ["O", 0.6243, 0.3841, 0.5948], ["O", 0.4373, 0.2984, 0.8685], ["Al", 0.3796, 0.3991, 0.7745], ["Al", 0.9096, 0.1807, 0.8098], ["Al", 0.2196, 0.101, 0.5715], ["Al", 0.7104, 0.9852, 0.8161], ["Al", 0.9892, 0.757, 0.722], ["Al", 0.1353, 0.9392, 0.7167], ["O", 0.7438, 0.5098, 0.6529], ["Al", 0.8461, 0.9116, 0.5062], ["Al", 0.7831, 0.6298, 0.864], ["O", 0.1223, 0.6271, 0.4548], ["Al", 0.756, 0.1159, 0.6597], ["O", 0.7893, 0.684, 0.5957], ["Al", 0.5429, 0.2251, 0.9031], ["O", 0.197, 0.0404, 0.9527], ["Al", 0.0865, 0.6042, 0.9228], ["Al", 0.8156, 0.7366, 0.7943], ["O", 0.8341, 0.4908, 0.878], ["Mg", 0.7385, 0.4041, 0.9195], ["O", 0.2794, 0.771, 0.4851], ["O", 0.7308, 0.0351, 0.9428], ["O", 0.5081, 0.2281, 0.9557], ["O", 0.4461, 0.6609, 0.8635], ["Al", 0.4683, 0.968, 0.589], ["O", 0.2573, 0.3433, 0.8063], ["O", 0.3517, 0.3803, 0.9829], ["Al", 0.0099, 0.4434, 0.5296], ["O", 0.216, 0.2427, 0.5479], ["O", 0.0705, 0.165, 0.808], ["O", 0.1419, 0.7717, 0.7054], ["O", 0.9181, 0.3014, 0.7732], ["O", 0.7254, 0.6112, 0.8108], ["O", 0.4963, 0.8695, 0.6341], ["Al", 0.597, 0.5852, 0.9375], ["Al", 0.2872, 0.3881, 0.5538], ["O", 0.6216, 0.1908, 0.6465], ["O", 0.6048, 0.6216, 0.4451], ["O", 0.3148, 0.4329, 0.6075], ["O", 0.9007, 0.8592, 0.5532], ["Al", 0.1917, 0.3884, 0.9255], ["Mg", 0.8229, 0.999, 0.7324], ["O", 0.4497, 0.0611, 0.6871], ["O", 0.7026, 0.9786, 0.6824], ["O", 0.9621, 0.7145, 0.774], ["O", 0.853, 0.1551, 0.7], ["Al", 0.0868, 0.3196, 0.7865], ["O", 0.1994, 0.5312, 0.9554], ["O", 0.104, 0.115, 0.463], ["O", 0.5583, 0.4652, 0.9055], ["O", 0.9041, 0.6788, 0.6838], ["O", 0.9423, 0.2938, 0.5482], ["O", 0.2623, 0.706, 0.6213], ["O", 0.8277, 0.2915, 0.4687], ["O", 0.3591, 0.8688, 0.979], ["O", 0.1986, 0.4657, 0.675], ["Al", 0.6043, 0.4076, 0.5326], ["O", 0.0302, 0.8226, 0.6245], ["Al", 0.4261, 0.7196, 0.6235], ["Al", 0.1679, 0.0363, 0.8064], ["O", 0.6918, 0.3362, 0.7175], ["Al", 0.6591, 0.2158, 0.5936], ["Al", 0.2186, 0.1677, 0.4947], ["O", 0.2978, 0.2913, 0.4767], ["O", 0.9784, 0.9183, 0.7223], ["O", 0.6136, 0.8753, 0.8522], ["O", 0.1492, 0.8258, 0.5489], ["O", 0.1051, 0.2848, 0.9649], ["O", 0.9507, 0.9275, 0.4673], ["Al", 0.9017, 0.5184, 0.6672], ["Al", 0.1727, 0.7998, 0.6512], ["O", 0.5224, 0.0786, 0.8851], ["O", 0.4929, 0.4602, 0.8103], ["O", 0.8809, 0.3739, 0.9829], ["O", 0.871, 0.8677, 0.9835], ["Al", 0.3505, 0.4974, 0.6842], ["O", 0.6772, 0.2496, 0.5362], ["O", 0.1406, 0.2968, 0.7356], ["O", 0.0999, 0.6588, 0.8692], ["Al", 0.8485, 0.2977, 0.7238], ["O", 0.8236, 0.0679, 0.7884], ["Al", 0.1133, 0.3294, 0.6797], ["Al", 0.0349, 0.9012, 0.5751], ["Al", 0.9721, 0.2037, 0.5961], ["O", 0.5476, 0.8668, 0.9279], ["O", 0.2814, 0.4687, 0.8796], ["O", 0.6133, 0.5697, 0.73], ["Al", 0.4784, 0.6671, 0.725], ["O", 0.7637, 0.0331, 0.8658], ["Al", 0.3151, 0.0698, 0.6591], ["Al", 0.8294, 0.222, 0.5154], ["O", 0.4936, 0.675, 0.9612], ["O", 0.4013, 0.2675, 0.7432], ["O", 0.2493, 0.6279, 0.8069], ["O", 0.6736, 0.6759, 0.8991], ["O", 0.4156, 0.6482, 0.6752], ["Al", 0.2931, 0.2481, 0.8522], ["O", 0.7169, 0.5246, 0.9632], ["O", 0.8963, 0.2535, 0.8584], ["O", 0.1039, 0.8978, 0.8182], ["Al", 0.8113, 0.6644, 0.5382], ["Mg", 0.122, 0.6679, 0.5177], ["Al", 0.4722, 0.4412, 0.6058], ["Al", 0.0382, 0.7616, 0.8299], ["Al", 0.6859, 0.5544, 0.6007], ["Al", 0.444, 0.4661, 0.8677], ["O", 0.0253, 0.4246, 0.4765], ["Al", 0.179, 0.5339, 0.8423], ["O", 0.0145, 0.7035, 0.9542], ["O", 0.2077, 0.0448, 0.7498], ["O", 0.724, 0.8522, 0.7772], ["O", 0.9612, 0.1242, 0.9242], ["O", 0.7045, 0.5379, 0.5441], ["O", 0.7848, 0.0601, 0.5147], ["O", 0.2445, 0.1982, 0.6777], ["O", 0.4091, 0.4865, 0.4271], ["Al", 0.5943, 0.5619, 0.786], ["Mg", 0.5244, 0.2312, 0.697], ["O", 0.4076, 0.8492, 0.5615], ["Al", 0.6394, 0.9819, 0.9001], ["O", 0.5717, 0.0181, 0.7895], ["O", 0.7656, 0.7694, 0.4956], ["Mg", 0.4471, 0.0211, 0.8343], ["O", 0.9528, 0.5954, 0.5317], ["O", 0.5155, 0.8298, 0.7222], ["Al", 0.8245, 0.1443, 0.9], ["Al", 0.1093, 0.1513, 0.9318], ["O", 0.8803, 0.7466, 0.8457], ["Al", 0.9205, 0.7071, 0.6262], ["O", 0.9488, 0.3963, 0.6956], ["O", 0.3947, 0.8678, 0.808], ["O", 0.2117, 0.9507, 0.6671], ["O", 0.7011, 0.2473, 0.9045], ["Mg", 0.1685, 0.5309, 0.6159], ["Al", 0.373, 0.7149, 0.8176], ["Al", 0.6358, 0.4598, 0.6904], ["O", 0.0649, 0.0628, 0.5826], ["O", 0.5814, 0.4055, 0.4796], ["O", 0.4476, 0.4038, 0.5488], ["O", 0.3391, 0.0633, 0.605], ["Al", 0.5488, 0.9353, 0.6825], ["O", 0.514, 0.0022, 0.4882], ["O", 0.0561, 0.2821, 0.631], ["Al", 0.2889, 0.8714, 0.5265], ["O", 0.1975, 0.2473, 0.8966], ["Al", 0.6227, 0.094, 0.5148], ["Al", 0.5507, 0.7656, 0.8834], ["O", 0.2629, 0.0325, 0.5232], ["O", 0.8182, 0.1603, 0.6085], ["O", 0.2922, 0.1014, 0.8316]]}, "structure_after_r2scan": {"lattice_angstrom": [[11.106, 0.0, 0.0], [0.0, 11.106, 0.0], [0.0, 0.0, 32.143]], "sites_fractional": [["Si", 0.0106, 0.0158, 0.4354], ["Ge", 0.3256, 0.3279, 0.4289], ["Si", 0.039, 0.5018, 0.4319], ["Ge", 0.2199, 0.7386, 0.4308], ["Si", 0.5308, 0.0301, 0.4361], ["Ge", 0.7391, 0.2425, 0.4234], ["Si", 0.5639, 0.4959, 0.4394], ["Ge", 0.7447, 0.7272, 0.4368], ["Si", 0.1398, 0.3686, 0.3885], ["Ge", 0.3783, 0.1302, 0.3951], ["Si", 0.1175, 0.8867, 0.39], ["Ge", 0.3688, 0.6368, 0.3887], ["Si", 0.6238, 0.3797, 0.3836], ["Ge", 0.8853, 0.1225, 0.3878], ["Si", 0.6267, 0.8768, 0.3948], ["Ge", 0.8923, 0.6198, 0.3928], ["Si", 0.0068, 0.2533, 0.3457], ["Ge", 0.2539, 0.0039, 0.3477], ["Si", 0.0035, 0.7524, 0.3468], ["Ge", 0.2487, 0.5008, 0.3444], ["Si", 0.5002, 0.2463, 0.3456], ["Ge", 0.7494, 0.9974, 0.3466], ["Si", 0.5068, 0.755, 0.3476], ["Ge", 0.7552, 0.5057, 0.3452], ["Si", 0.1223, 0.125, 0.3023], ["Ge", 0.3778, 0.375, 0.3023], ["Si", 0.1223, 0.625, 0.3023], ["Ge", 0.3778, 0.875, 0.3023], ["Si", 0.6223, 0.125, 0.3023], ["Ge", 0.8778, 0.375, 0.3023], ["Si", 0.6223, 0.625, 0.3023], ["Ge", 0.8778, 0.875, 0.3023], ["Si", 0.0027, 0.0, 0.2591], ["Ge", 0.2472, 0.25, 0.2591], ["Si", 0.0027, 0.5, 0.2591], ["Ge", 0.2472, 0.75, 0.2591], ["Si", 0.5027, 0.0, 0.2591], ["Ge", 0.7472, 0.25, 0.2591], ["Si", 0.5027, 0.5, 0.2591], ["Ge", 0.7472, 0.75, 0.2591], ["Si", 0.1223, 0.375, 0.2159], ["Ge", 0.3778, 0.125, 0.2159], ["Si", 0.1223, 0.875, 0.2159], ["Ge", 0.3778, 0.625, 0.2159], ["Si", 0.6223, 0.375, 0.2159], ["Ge", 0.8778, 0.125, 0.2159], ["Si", 0.6223, 0.875, 0.2159], ["Ge", 0.8778, 0.625, 0.2159], ["Si", 0.0027, 0.25, 0.1728], ["Ge", 0.2472, 0.0, 0.1728], ["Si", 0.0027, 0.75, 0.1728], ["Ge", 0.2472, 0.5, 0.1728], ["Si", 0.5027, 0.25, 0.1728], ["Ge", 0.7472, 0.0, 0.1728], ["Si", 0.5027, 0.75, 0.1728], ["Ge", 0.7472, 0.5, 0.1728], ["Si", 0.1223, 0.125, 0.1296], ["Ge", 0.3778, 0.375, 0.1296], ["Si", 0.1223, 0.625, 0.1296], ["Ge", 0.3778, 0.875, 0.1296], ["Si", 0.6223, 0.125, 0.1296], ["Ge", 0.8778, 0.375, 0.1296], ["Si", 0.6223, 0.625, 0.1296], ["Ge", 0.8778, 0.875, 0.1296], ["Si", 0.003, 0.0008, 0.0843], ["Ge", 0.2431, 0.2497, 0.0867], ["Si", 0.9979, 0.5092, 0.0897], ["Ge", 0.2467, 0.7452, 0.0854], ["Si", 0.5005, 0.0018, 0.0831], ["Ge", 0.7482, 0.2422, 0.0846], ["Si", 0.4977, 0.5037, 0.0866], ["Ge", 0.7365, 0.7546, 0.0836], ["Si", 0.1193, 0.3909, 0.0487], ["Ge", 0.3683, 0.1247, 0.0409], ["Si", 0.1152, 0.8653, 0.0414], ["Ge", 0.3984, 0.6479, 0.0408], ["Si", 0.6057, 0.3631, 0.0453], ["Ge", 0.8884, 0.1289, 0.0369], ["Si", 0.6111, 0.8763, 0.0338], ["Ge", 0.8802, 0.6317, 0.0448], ["Si", 0.9938, 0.2939, 0.0021], ["Ge", 0.2539, 0.9763, 0.9987], ["Si", 0.972, 0.767, 0.9962], ["Ge", 0.2647, 0.4992, 0.0067], ["Si", 0.4559, 0.2762, 0.9981], ["Ge", 0.7686, 0.9844, 0.9944], ["Si", 0.4869, 0.8036, 0.9756], ["Ge", 0.7651, 0.4725, 0.0137], ["O", 0.3656, 0.5028, 0.7377], ["O", 0.0454, 0.4252, 0.8226], ["O", 0.9759, 0.5376, 0.6221], ["O", 0.5148, 0.5851, 0.6051], ["O", 0.6302, 0.1376, 0.45], ["O", 0.0405, 0.4394, 0.9054], ["Al", 0.2493, 0.1758, 0.7322], ["O", 0.5648, 0.0674, 0.5688], ["O", 0.488, 0.6766, 0.7812], ["O", 0.4747, 0.4001, 0.6661], ["O", 0.1452, 0.471, 0.5438], ["Al", 0.9463, 0.385, 0.8642], ["Al", 0.5258, 0.8508, 0.7767], ["O", 0.6078, 0.3703, 0.5939], ["O", 0.4254, 0.2842, 0.8675], ["Al", 0.3657, 0.3821, 0.774], ["Al", 0.8978, 0.1621, 0.8095], ["Al", 0.2088, 0.0884, 0.5711], ["Al", 0.6983, 0.9688, 0.8166], ["Al", 0.9775, 0.7383, 0.7206], ["Al", 0.1231, 0.9203, 0.7163], ["O", 0.7292, 0.4943, 0.652], ["Al", 0.841, 0.9077, 0.5074], ["Al", 0.7704, 0.6099, 0.864], ["O", 0.1179, 0.6182, 0.452], ["Al", 0.7457, 0.1037, 0.6584], ["O", 0.7798, 0.667, 0.5931], ["Al", 0.5391, 0.2255, 0.9035], ["O", 0.1903, 0.0308, 0.9528], ["Al", 0.0776, 0.5918, 0.9229], ["Al", 0.8022, 0.7171, 0.7939], ["O", 0.8256, 0.4744, 0.8795], ["Mg", 0.767, 0.3845, 0.9293], ["O", 0.2634, 0.7675, 0.4829], ["O", 0.7272, 0.026, 0.9422], ["O", 0.5025, 0.2187, 0.9562], ["O", 0.4338, 0.6517, 0.8637], ["Al", 0.459, 0.9569, 0.5875], ["O", 0.2454, 0.3225, 0.8057], ["O", 0.3505, 0.3737, 0.9842], ["Al", 0.9973, 0.4335, 0.5246], ["O", 0.1908, 0.2287, 0.5493], ["O", 0.0591, 0.147, 0.8075], ["O", 0.1309, 0.7541, 0.705], ["O", 0.9059, 0.2829, 0.7727], ["O", 0.7136, 0.5903, 0.8104], ["O", 0.4903, 0.8569, 0.6326], ["Al", 0.5857, 0.5638, 0.936], ["Al", 0.2782, 0.3689, 0.5427], ["O", 0.6106, 0.1765, 0.6455], ["O", 0.6667, 0.5952, 0.4511], ["O", 0.2998, 0.4006, 0.6012], ["O", 0.889, 0.8657, 0.5558], ["Al", 0.1808, 0.3764, 0.9246], ["Mg", 0.8132, 0.9854, 0.731], ["O", 0.4351, 0.0461, 0.6865], ["O", 0.69, 0.9683, 0.6825], ["O", 0.9483, 0.6986, 0.773], ["O", 0.8445, 0.1403, 0.6988], ["Al", 0.0753, 0.3017, 0.7868], ["O", 0.1926, 0.5181, 0.9542], ["O", 0.089, 0.1121, 0.4626], ["O", 0.5378, 0.4448, 0.9063], ["O", 0.8948, 0.6593, 0.6818], ["O", 0.9306, 0.2844, 0.5463], ["O", 0.2645, 0.71, 0.6193], ["O", 0.8133, 0.2891, 0.4687], ["O", 0.3544, 0.8626, 0.9785], ["O", 0.1894, 0.4435, 0.673], ["Al", 0.5921, 0.3974, 0.5289], ["O", 0.0226, 0.8003, 0.6236], ["Al", 0.4201, 0.7059, 0.6249], ["Al", 0.1576, 0.0186, 0.8066], ["O", 0.6796, 0.3195, 0.7161], ["Al", 0.646, 0.2061, 0.5926], ["Al", 0.2009, 0.1628, 0.4952], ["O", 0.2792, 0.2965, 0.4855], ["O", 0.9657, 0.8996, 0.7208], ["O", 0.5976, 0.8655, 0.8546], ["O", 0.1384, 0.8199, 0.5478], ["O", 0.0962, 0.2747, 0.9648], ["O", 0.938, 0.9256, 0.4661], ["Al", 0.8876, 0.4998, 0.6659], ["Al", 0.1653, 0.7819, 0.6505], ["O", 0.5189, 0.0764, 0.8852], ["O", 0.4774, 0.4454, 0.8099], ["O", 0.8755, 0.37, 0.983], ["O", 0.8705, 0.8624, 0.9823], ["Al", 0.3378, 0.4824, 0.684], ["O", 0.6638, 0.2413, 0.5345], ["O", 0.1278, 0.2805, 0.7358], ["O", 0.0864, 0.645, 0.869], ["Al", 0.8359, 0.2814, 0.7234], ["O", 0.8129, 0.0484, 0.7877], ["Al", 0.1011, 0.3112, 0.6805], ["Al", 0.0266, 0.891, 0.5766], ["Al", 0.9642, 0.1959, 0.5944], ["O", 0.5431, 0.8603, 0.9301], ["O", 0.2681, 0.4562, 0.8783], ["O", 0.5996, 0.552, 0.7297], ["Al", 0.4661, 0.6515, 0.7252], ["O", 0.7534, 0.0225, 0.8653], ["Al", 0.3002, 0.0531, 0.6584], ["Al", 0.816, 0.214, 0.5141], ["O", 0.4851, 0.6663, 0.9557], ["O", 0.387, 0.2517, 0.7417], ["O", 0.237, 0.6159, 0.8068], ["O", 0.6605, 0.657, 0.8978], ["O", 0.4049, 0.6323, 0.6756], ["Al", 0.2833, 0.2302, 0.852], ["O", 0.7072, 0.5153, 0.964], ["O", 0.8872, 0.2393, 0.8572], ["O", 0.0906, 0.8814, 0.8179], ["Al", 0.7975, 0.646, 0.5353], ["Mg", 0.1155, 0.6583, 0.5162], ["Al", 0.4538, 0.4277, 0.6016], ["Al", 0.024, 0.7465, 0.8299], ["Al", 0.6724, 0.5384, 0.5994], ["Al", 0.4293, 0.4508, 0.8674], ["O", 0.0086, 0.4201, 0.4716], ["Al", 0.1663, 0.5221, 0.8419], ["O", 0.0139, 0.6953, 0.9549], ["O", 0.1948, 0.027, 0.7497], ["O", 0.707, 0.8323, 0.7789], ["O", 0.9528, 0.1155, 0.9237], ["O", 0.6924, 0.5221, 0.5429], ["O", 0.7728, 0.0541, 0.5134], ["O", 0.2245, 0.1786, 0.6775], ["O", 0.4399, 0.5715, 0.4335], ["Al", 0.5804, 0.5453, 0.7859], ["Mg", 0.5107, 0.2161, 0.6956], ["O", 0.4017, 0.8475, 0.5562], ["Al", 0.6289, 0.9733, 0.9011], ["O", 0.5612, 0.0035, 0.7896], ["O", 0.7692, 0.7639, 0.4953], ["Mg", 0.4403, 0.0055, 0.8361], ["O", 0.9423, 0.5853, 0.5297], ["O", 0.5049, 0.8149, 0.7215], ["Al", 0.8142, 0.1305, 0.9007], ["Al", 0.1009, 0.1405, 0.932], ["O", 0.8668, 0.7279, 0.8451], ["Al", 0.9132, 0.685, 0.6233], ["O", 0.9365, 0.3794, 0.6952], ["O", 0.3832, 0.8549, 0.8068], ["O", 0.1979, 0.9346, 0.6671], ["O", 0.6993, 0.2428, 0.9068], ["Mg", 0.135, 0.4531, 0.6115], ["Al", 0.3614, 0.7028, 0.8179], ["Al", 0.6206, 0.4432, 0.6893], ["O", 0.056, 0.0522, 0.5858], ["O", 0.5667, 0.4002, 0.4763], ["O", 0.4384, 0.4005, 0.5446], ["O", 0.3282, 0.0494, 0.6046], ["Al", 0.5371, 0.9222, 0.6818], ["O", 0.5068, 0.9961, 0.4855], ["O", 0.0474, 0.2847, 0.6282], ["Al", 0.2776, 0.8662, 0.5244], ["O", 0.1873, 0.2351, 0.8961], ["Al", 0.6111, 0.0862, 0.5134], ["Al", 0.5379, 0.7529, 0.8871], ["O", 0.2497, 0.0265, 0.5217], ["O", 0.8093, 0.1544, 0.6079], ["O", 0.282, 0.0829, 0.8321]]}, "definitions": "The barrier for holes is the channel's valence edge less the insulator's, and that for electrons is the insulator's conduction edge less the channel's. By our own rule, the glass's valence edge passes over one filled level for every 20 anions, which in oxides usually puts it 0.2 to 0.7 eV under the highest, and with nitrogen can put it further. Its conduction edge passes over up to as many empty levels that are spread over fewer than ten atoms.", "run_times": ["r²SCAN and HSE06 on the channel's crystal in our DFT code (8 atoms): 40 s on 16 vCPUs (AMD EPYC).", "melt, quench and vibrations of the glass with PET-MAD, 6 runs (125 atoms): 3,907 to 4,171 s each on 4 vCPUs (AMD EPYC).", "r²SCAN relaxation of the glass in our DFT code, 6 runs (125 atoms): 93 to 195 s each on 16 vCPUs (AMD EPYC).", "levels of the glass in our DFT code, once with HSE06 and twice with dielectric-dependent PBE0, 6 runs (125 atoms): 194 to 330 s each on 16 vCPUs (AMD EPYC).", "melt and quench of the insulator on the channel with PET-MAD, 10 runs (251 atoms): 583 to 1,662 s each on 16 vCPUs (AMD EPYC, Intel Xeon).", "r²SCAN relaxation of the stack in our DFT code, 10 runs (251 atoms): 136 to 243 s each on 16 vCPUs (AMD EPYC, Intel Xeon)."]}